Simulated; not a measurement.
{"formula": "BiTi4S8", "space_group": "C2", "property": "Bader charges", "method": {"name": "r²SCAN, with Bader's analysis of the density", "program": "our DFT code", "known_error": "In our tests on over 100 crystals, our DFT code's and VASP's mean charges of an element differed by 0.01 e in the median, and by about 0.3 e at most, in perchlorates, where our DFT code's match a calculation with all the electrons."}, "notes": ["Sites are numbered by element in the order of the structure's list, and are given only where an element's atoms differ by 0.05 e or more.", "A Bader charge is not an oxidation state: in a salt it's usually smaller, and in an alloy it also counts how the atoms share the space.", "Our own script averages the atoms' charges, and gives any maximum of the density on a bond between two like atoms of a non-metal or metalloid to those atoms.", "The values leave out spin–orbit coupling.", "The remaining notes are on the crystal's structure and ground state.", "Without spin–orbit coupling, the gap in r²SCAN of a compound of Pb, Bi or Po can be far wider than the real one, as it is in PbTe and Bi₂Te₃.", "With spin–orbit coupling a gap in r²SCAN is usually too narrow, so it needn't be nearer the real one than the gap without.", "r²SCAN can choose the wrong magnetic order, or give one to a crystal that really has none."], "caution": "The crystal's structure or ground state is in some doubt; see the notes after the results.", "structure": {"cell": {"a": 12.033, "b": 7.007, "c": 7.766, "beta": 121.29}, "sites": [["Bi", "2a", 0, 0, 0], ["Ti", "2b", 0, 0.4874, 0.5], ["Ti", "2b", 0, 0.9308, 0.5], ["Ti", "4c", 0.2423, 0.6876, 0.4944], ["S", "4c", 0.007, 0.7037, 0.2666], ["S", "4c", 0.0143, 0.2033, 0.3032], ["S", "4c", 0.2375, 0.9398, 0.7076], ["S", "4c", 0.2381, 0.4447, 0.7161]], "relaxed_in": "r²SCAN", "starting_structure": "a calculated one from the Alexandria database"}, "values": {"mean_charges_e": {"Bi": 1.51, "Ti": 1.75, "S": -1.06}, "charges_of_unlike_sites_e": {"Ti1": 1.66, "Ti2": 1.76, "Ti3": 1.78, "S1": -1.1, "S2": -1.04, "S3": -1.04, "S4": -1.08}, "mean_basin_volumes_Å3": {"Bi": 22.2, "Ti": 9.3, "S": 27.3}}, "ground_state": {"method": "r²SCAN", "program": "our DFT code", "energy_above_hull_meV_per_atom": 56, "magnetic_order": "antiferromagnetic"}, "notes_on_the_results": {"notes": ["The remaining notes are on the crystal's structure and ground state.", "The crystal's relaxation began in space group R-3m with 13 atoms in the primitive cell, and didn't keep that symmetry.", "Against the structure on which the magnetic orders were first compared, the lowest one's relaxation strains the crystal by up to 1.5% and shifts atoms by up to 0.33 Å."]}, "run_times": {"this_property": ["Our DFT code, r²SCAN single point with Bader charges (26 atoms, 200 k-points, spin-polarised): 2.4 min on 16 vCPUs (AMD EPYC)."]}}